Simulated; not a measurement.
{"formula": "Tl2GeSe3", "space_group": "P-1", "property": "point defect", "of": {"defect": "Sb on Ge's site"}, "method": {"name": "r²SCAN+rVV10 supercell at one k-point, searched from several starting structures in PBEsol, corrected for its size, and set against HSE06's band edges", "program": "VASP 6.6.1, with our DFT code for the band edges and the permittivity, and pydefect 0.10.1 for the correction"}, "notes": ["Charges from +1 to −1 were calculated, in a supercell of 48 atoms whose images lie 11.2 Å apart. There, at one mean-value k-point, away from Γ, VASP relaxed 13 defect structures with PBEsol, and then, with r²SCAN+rVV10, the best at each charge that the defect held. A relaxation stops, often at its first step in the second functional, once it is predicted to gain under 4 meV more in the first or 8 meV in the second, and that gain is counted. One that runs out of steps may have up to 50 meV left. The size correction (after Kumagai and Oba) uses a static permittivity of 15 to 28 by axis.", "Only the nearest neighbours are listed, so longer bonds may be left out.", "The remaining notes are on the crystal's structure and ground state.", "The gap in r²SCAN+rVV10 is typically 20 to 30% too narrow, by our tests."], "caution": "Some of these results are doubtful; see the notes after them.", "values": {"host_band_gap_eV": 1.6, "stable_charges": [1, -1], "transition_levels": [{"charges": "+1/-1", "above_valence_band_eV": 0.57, "below_conduction_band_eV": 1.03}], "formation_energy_with_fermi_level_at_valence_band_top_eV": {"+1": 0.26, "0": 1.07, "-1": 1.4}, "formation_energy_with_fermi_level_in_mid_gap_eV": 0.6, "growth_for_these_energies": {"favours_the_defect": "most", "chemical_potentials_from_elements_at_0_K_eV": {"Sb": -0.71, "Ge": -0.96}, "in_equilibrium_with": ["solid Tl₄GeSe₄ from the Materials Project", "solid Tl₂GeSe₄ (structure by analogy)", "solid TlSbSe₂ from the Materials Project"]}, "capture_of_a_carrier": {"charge_before": 0, "captures": "hole", "zero_phonon_line_eV": 0.81, "relaxation_energy_eV": 0.37, "mean_phonon_energy_meV": 17, "huang_rhys_factor": 22.3, "classical_barrier_to_nonradiative_capture_eV": 0.13, "emission_peak_if_radiative_eV": 0.44, "emission_width_at_300_K_eV": 0.33}}, "structure": {"cell": {"a": 6.893, "b": 6.885, "c": 8.728, "alpha": 91.09, "beta": 110.97, "gamma": 113.61}, "sites": [["Tl", "2i", 0.1126, 0.4422, 0.3322], ["Tl", "2i", 0.2503, 0.1778, 0.8938], ["Ge", "2i", 0.4318, 0.0483, 0.3126], ["Se", "2i", 0.2245, 0.9656, 0.4932], ["Se", "2i", 0.2357, 0.7755, 0.0794], ["Se", "2i", 0.4842, 0.6025, 0.7353]], "relaxed_in": "r²SCAN+rVV10", "starting_structure": "a calculated one from the Materials Project"}, "ground_state": {"method": "r²SCAN+rVV10", "program": "our DFT code", "energy_above_hull_meV_per_atom": 0, "magnetic_order": "none"}, "notes_on_the_results": {"notes": ["Aligned by the mean electrostatic potential, HSE06's valence-band top lies 0.14 eV below r²SCAN+rVV10's, and its conduction-band bottom 0.21 eV above r²SCAN+rVV10's, whose gap is 1.25 eV with the supercell's settings. These values leave out spin–orbit coupling, which narrows the ground state's gap by 0.04 eV. Unless it is said below, a deep level stays put while those edges move, so its depth changes by that edge's shift.", "The level (+1/−1) takes more than one electron at once (negative U), and there the charge 0 lies 0.24 eV higher.", "At a charge of +1, it has 4 Se at 2.45 to 2.57 Å, where Ge had 4 Se at 2.31 to 2.42 Å. At a charge of −1, it has 3 Se at 2.54 to 2.70 Å, where Ge had 4 Se at 2.31 to 2.42 Å (of which 1 Se is now 4.47 Å away), and lies 1.7 Å off the site, and 2 Tl atoms have moved 0.9 to 1.1 Å off their sites.", "At a charge of 0 the defect can capture a hole from the valence-band top, which frees 0.81 eV. The atoms then move, by 8.4 amu^½ Å in mass-weighted distance, and give 0.37 eV to phonons, so the emission peaks at 0.44 eV. Of that relaxation, 0.10 eV is the correction for the cell's size, mostly for the ions' polarisation beyond it. The motion and its forces are only those within the cell. By the forces that set off that motion, the phonons' mean energy is 17 meV, and so the Huang–Rhys factor is 22. That makes the band 0.19 eV wide at half its height in the cold, and 0.33 eV at 300 K. The two states' parabolas cross 0.13 eV up, which is the classical barrier to capture without light. Any error in HSE06's gap passes into these energies. This capture is at the level (+1/0), 0.81 eV above the valence-band top and 0.78 eV below the conduction-band bottom. That isn't among the levels above, since the state at a charge of 0 misses being stable by 0.24 eV where it comes nearest. In that state, with one unpaired electron and 77% of the atoms' spin on four Se and one Sb, it has 4 Se at 2.51 to 2.71 Å, where Ge had 4 Se at 2.31 to 2.42 Å. Stiff modes rule the phonons' mean energy, so the Huang–Rhys factor is a lower bound. In our tests in GaN, this method's emission peaks were 0.15 to 0.9 eV too low.", "At a charge of −1 at least one starting structure didn't settle, or rearranged the whole cell, and is left out.", "With the Fermi level less than 0.20 eV below the conduction-band bottom its energy is below zero, so it would form until it had pushed the Fermi level back."], "on_the_method": {"known_error": "Twenty donors' levels were 0.15 eV from measured ones on average, but the seven deeper than 0.1 eV were 0.4 off and the worst 1.4; formation energies were 0.5 eV off for Schottky and Frenkel pairs, nearly all in halides, and a like calculation of neutral oxygen vacancies was 0.8 eV off."}}, "run_times": {"this_property": ["Our DFT code, r²SCAN single point (12 atoms, 36 k-points): 15 s on 4 vCPUs (AMD EPYC).", "Our DFT code, r²SCAN single point (12 atoms, 120 k-points): 12 s on 16 vCPUs (AMD EPYC).", "Our DFT code, r²SCAN single point with band energies, 3 runs (12 atoms, 36 k-points): from 11 s (bands at 75 k-points) to 15 s (bands at 106 k-points) on 16 vCPUs (AMD EPYC), summing to 39 s.", "Our DFT code, HSE06 single point with band energies (12 atoms, 48 k-points, bands at 5 k-points): 2.6 min on 32 vCPUs (Intel Xeon).", "Our DFT code, r²SCAN single point with band energies (12 atoms, 60 k-points, bands at 4 k-points): 34 s on 4 vCPUs (Intel Xeon).", "Our DFT code, r²SCAN DFPT Γ-point phonons, permittivity and Born charges with their ground state (12 atoms, 80 k-points, 180-point k-mesh for the density and further k-points of its own for the field's response): 2.4 min on 16 vCPUs (AMD EPYC).", "Our DFT code, r²SCAN DFPT Γ-point phonons with their ground state (12 atoms, 280 k-points): 3.2 min on 16 vCPUs (AMD EPYC).", "pydefect, finite-size charge corrections, 16 runs: 2 to 3 s each on 4 vCPUs, summing to 39 s.", "Its runs, timed or not, include those on the perfect crystal, and any on an element, but not those behind its hull of competing phases."]}}